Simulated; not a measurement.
{"material": "amorphous SiO₂/largely crystalline HfO₂ with an oxide layer of 75% Sn and 25% Tc", "family": "dipole layers between amorphous silica and largely crystalline hafnia", "design": {"dopant": "Tc", "codopant": "Sn", "share": 75}, "added_cations_1e14_per_cm2": {"Sn": 5.44, "Tc": 1.81}, "method": "Learned potentials made this structure. NEP89 quenched the two films, and PET-MAD relaxed them, and then, with every mass set to 25 u, melted the middle of the stack at 5000 K, held it at 3200 K for 4.5 ps, cooled it to 1400 K in 9 ps and then to 100 K, and relaxed it. r²SCAN at 500 eV (PAW, Γ point, dipole correction) then relaxed it for up to 12 steps, towards 0.12 eV/Å. Atoms tagged 0 stayed where the potentials put them, and those tagged 2 moved as one body. The undoped stacks' and crystalline oxides' values were calculated beforehand in the DFT code, with the same PAW files. A threshold shift is the vacuum step of a blank, which is the same stack with a layer of HfO₂, less this stack's. In trials with Tc alone, no chain of bonds joined the silica to the hafnia in 8 of 11 cells. The shift of such a cell is that of two separate faces with the oxide between them, and not of a bonded gate stack.", "check_against_measurements": "This method missed its check: for six elements, differences between mean shifts were 0.32 V off, where 0.25 was allowed and predicting no change gives 0.44. That supports a large change's direction, and not its size. The other quantities are unchecked. No measured shift was compared for Sn. No measured shift was compared for Tc.", "limits": "There is no silicon channel, gate metal or fixed charge, and the layer was put at the interface by hand. The potentials have no explicit long-range electrostatics. PET-MAD's energies favour large dipoles more than r²SCAN's do, so it probably exaggerates differences between layers. The slab's free faces can set its gap. The melt's height is fixed by an assumed volume for each oxide, which the added thickness mostly repeats.", "note": "This is one small glass. Its step scatters from glass to glass by 0.6 to 1.2 V, depending on the layer, so only the mean of many is a prediction. A state's shares are as the DFT code divides it among the atoms, and another division would give other shares.", "zero_of_the_shifts": "The blank only adds HfO₂ to HfO₂, which should shift nothing, yet its vacuum step lies 0.26 ± 0.05 V from that of the stack with no layer, for an unknown cause. So the zero of these shifts is unsure by about that much, and those from the blank were mostly more negative than the measured ones.", "threshold_shift_of_all_cells_V": {"mean": 0.016, "standard_error": 0.079, "cells": 110, "mean_from_the_stack_with_no_layer": 0.303}, "r2SCAN": {"vacuum_step_hafnia_less_silica_eV": -2.274, "slab_gap_eV": 1.641, "highest_filled_state_shares": {"O": 0.96, "Si": 0.03, "Hf": 0.01, "Tc": 0.0, "Sn": 0.0}, "lowest_empty_state_shares": {"O": 0.5, "Si": 0.0, "Hf": 0.02, "Tc": 0.48, "Sn": 0.01}, "threshold_shift_V": 0.271, "largest_force_left_eV_per_angstrom": 0.085, "dopants": {"Sn": {"effective_coordination_number": 5.09, "oxygen_bond_angstrom": 2.032, "share_of_its_oxygens_on_Si": 0.31, "share_of_its_oxygens_on_Hf": 0.69}, "Tc": {"effective_coordination_number": 3.88, "oxygen_bond_angstrom": 1.736, "share_of_its_oxygens_on_Si": 0.11, "share_of_its_oxygens_on_Hf": 0.33}}, "Si_O_Si_bridges": 42, "oxygens_on_one_Si": 12, "O_O_bonds": 0}, "structure_from_the_learned_potentials": {"cell_angstrom": [10.5, 10.5, 31.0], "elements": "O O Si O Si Si Si O O O O Si O O O O O O O Si O Si O Si O Si Si O O Si O Si O O O O O Si O O Si O Si Si O O Si O O O O Si Si O O O Si O Si O O O O O O O O Si O Si Si O Hf O O Hf O Hf O O Hf O Hf O O O O O Hf Hf O O Hf O O O O Hf O O Hf O O O O O O O Hf Hf O O O O Hf O Hf O Hf Hf O O Hf Hf Hf O O Hf O O Hf O Hf O O O O Hf O Hf O O O O Tc O O O Sn Sn O O O Sn O Sn O O O O O O O Tc O O Sn O O O Sn", "tags": "011100011011011010010101011011011011110001000101111110110001100010011101221111111222212112211211212112111122122121222221122211212222211122112121111111111111111111111111111", "positions_angstrom": [[1.367, 3.552, 9.313], [8.066, 5.393, 18.159], [6.952, 4.751, 9.814], [3.302, 4.807, 10.777], [2.68, 0.043, 7.518], [1.785, 3.06, 7.817], [7.221, 2.867, 6.202], [6.37, 9.214, 11.499], [0.763, 0.639, 11.656], [1.906, 1.447, 7.75], [7.318, 1.138, 11.037], [3.677, 7.896, 12.564], [5.672, 4.278, 8.905], [10.335, 8.29, 17.163], [4.227, 6.357, 12.644], [3.459, 10.0, 8.864], [3.22, 1.928, 13.705], [0.466, 3.497, 6.892], [2.461, 7.602, 8.844], [5.759, 9.951, 12.825], [6.526, 1.433, 5.801], [1.348, 8.431, 14.619], [8.234, 2.994, 7.554], [7.53, 10.061, 10.796], [9.153, 5.465, 6.824], [4.63, 5.058, 11.741], [4.642, 9.583, 16.708], [6.089, 9.77, 7.035], [9.575, 1.224, 9.811], [8.546, 2.148, 10.767], [8.081, 5.749, 9.143], [10.316, 10.421, 10.544], [9.348, 2.402, 12.143], [5.876, 3.805, 6.415], [10.332, 8.148, 14.056], [8.809, 10.408, 15.654], [6.076, 5.415, 11.031], [2.305, 3.506, 10.696], [10.291, 7.312, 8.137], [7.688, 7.738, 7.612], [4.943, 3.433, 7.726], [4.652, 8.918, 13.352], [8.811, 6.591, 7.945], [9.366, 3.856, 6.672], [3.839, 0.305, 6.37], [3.655, 8.337, 10.995], [5.399, 0.698, 6.767], [3.328, 2.241, 10.978], [1.22, 3.361, 11.882], [4.396, 2.163, 18.36], [8.327, 6.795, 21.91], [6.668, 7.443, 16.108], [0.405, 2.067, 12.474], [5.242, 8.067, 8.825], [7.886, 3.519, 10.282], [9.915, 1.754, 19.663], [3.756, 8.474, 9.396], [8.5, 3.417, 5.282], [6.584, 8.789, 8.202], [5.123, 0.879, 12.426], [10.104, 4.323, 19.961], [1.533, 9.385, 7.222], [3.312, 3.668, 7.515], [7.314, 9.8, 9.251], [7.458, 8.055, 17.457], [0.505, 9.265, 9.614], [5.182, 1.82, 7.957], [7.17, 9.441, 18.217], [0.636, 1.869, 14.024], [4.147, 2.16, 12.42], [1.046, 8.33, 8.4], [2.25, 8.146, 13.282], [8.395, 9.624, 24.183], [4.897, 0.559, 25.71], [9.479, 6.964, 19.739], [1.635, 5.187, 20.158], [3.288, 6.335, 20.161], [3.14, 2.502, 21.662], [1.46, 9.267, 22.104], [5.804, 10.232, 17.779], [8.532, 0.258, 20.395], [10.142, 5.492, 23.902], [1.39, 4.373, 24.187], [3.145, 0.236, 23.899], [3.143, 5.483, 23.892], [8.415, 4.13, 21.997], [10.145, 0.241, 23.891], [1.334, 10.145, 18.195], [3.029, 7.797, 21.592], [6.644, 6.959, 25.284], [1.392, 0.558, 25.712], [5.834, 3.387, 16.506], [2.153, 1.343, 15.222], [1.39, 3.0, 25.661], [1.98, 7.575, 15.843], [8.201, 2.967, 17.566], [4.889, 3.001, 25.665], [8.207, 5.417, 20.307], [3.142, 2.957, 23.705], [3.792, 0.219, 15.995], [10.15, 2.857, 21.505], [8.392, 5.812, 25.718], [4.907, 6.797, 22.0], [1.248, 9.979, 15.247], [4.96, 4.073, 22.134], [10.162, 9.528, 20.297], [10.143, 8.214, 23.704], [6.643, 8.213, 23.701], [6.62, 7.932, 21.593], [10.144, 6.962, 25.29], [4.894, 5.81, 25.706], [4.208, 4.92, 18.032], [10.145, 2.965, 23.704], [4.957, 1.578, 21.86], [3.144, 6.956, 25.28], [3.144, 8.209, 23.696], [10.145, 1.708, 25.285], [6.645, 0.24, 23.894], [6.645, 1.706, 25.289], [6.689, 2.719, 21.623], [1.278, 1.522, 21.538], [8.395, 0.558, 25.711], [1.394, 9.623, 24.183], [3.144, 1.706, 25.289], [10.042, 7.938, 21.565], [6.596, 4.042, 20.118], [8.393, 8.253, 25.657], [4.972, 5.322, 20.549], [4.893, 8.251, 25.654], [8.396, 3.0, 25.659], [4.893, 4.368, 24.186], [6.645, 5.488, 23.895], [8.394, 4.375, 24.189], [2.546, 8.72, 19.893], [6.853, 9.25, 19.853], [8.285, 9.379, 22.009], [1.396, 8.252, 25.656], [4.895, 9.622, 24.183], [4.863, 9.29, 21.731], [9.805, 6.482, 17.785], [1.396, 5.811, 25.713], [8.514, 1.634, 21.866], [6.639, 2.961, 23.708], [1.43, 4.025, 21.964], [7.25, 4.263, 16.708], [1.67, 3.496, 18.63], [7.743, 7.404, 14.915], [3.393, 3.839, 20.181], [10.231, 10.313, 16.945], [1.475, 10.391, 20.269], [2.884, 3.079, 16.317], [8.504, 10.36, 18.299], [4.857, 3.646, 12.539], [5.085, 0.199, 20.29], [10.337, 4.762, 16.984], [1.988, 8.183, 17.797], [7.069, 10.14, 13.738], [5.54, 8.557, 15.801], [6.246, 5.939, 16.484], [7.994, 4.326, 15.226], [3.887, 8.606, 17.734], [3.236, 0.892, 20.171], [1.259, 6.435, 18.536], [3.388, 3.434, 17.938], [6.727, 1.283, 20.078], [6.509, 6.589, 20.072], [8.617, 9.064, 14.285], [1.185, 6.699, 21.541], [0.458, 1.701, 16.763], [9.043, 9.645, 11.302], [10.2, 3.081, 18.002]]}, "structure_after_r2SCAN": {"cell_angstrom": [10.5, 10.5, 31.0], "elements": "O O Si O Si Si Si O O O O Si O O O O O O O Si O Si O Si O Si Si O O Si O Si O O O O O Si O O Si O Si Si O O Si O O O O Si Si O O O Si O Si O O O O O O O O Si O Si Si O Hf O O Hf O Hf O O Hf O Hf O O O O O Hf Hf O O Hf O O O O Hf O O Hf O O O O O O O Hf Hf O O O O Hf O Hf O Hf Hf O O Hf Hf Hf O O Hf O O Hf O Hf O O O O Hf O Hf O O O O Tc O O O Sn Sn O O O Sn O Sn O O O O O O O Tc O O Sn O O O Sn", "tags": "011100011011011010010101011011011011110001000101111110110001100010011101221111111222212112211211212112111122122121222221122211212222211122112121111111111111111111111111111", "positions_angstrom": [[1.367, 3.552, 9.313], [8.039, 5.387, 18.2], [6.948, 4.754, 9.814], [3.291, 4.805, 10.78], [2.68, 0.043, 7.518], [1.785, 3.06, 7.817], [7.221, 2.867, 6.202], [6.379, 9.213, 11.513], [0.756, 0.638, 11.66], [1.906, 1.447, 7.75], [7.317, 1.135, 11.04], [3.662, 7.894, 12.562], [5.672, 4.278, 8.905], [10.295, 8.275, 17.206], [4.21, 6.358, 12.647], [3.459, 10.0, 8.864], [3.209, 1.893, 13.709], [0.466, 3.497, 6.892], [2.461, 7.602, 8.844], [5.744, 9.956, 12.819], [6.526, 1.433, 5.801], [1.314, 8.422, 14.613], [8.234, 2.994, 7.554], [7.53, 10.06, 10.794], [9.153, 5.465, 6.824], [4.616, 5.057, 11.744], [4.6, 9.555, 16.718], [6.089, 9.77, 7.035], [9.573, 1.222, 9.811], [8.539, 2.149, 10.757], [8.081, 5.749, 9.143], [10.314, 10.418, 10.54], [9.341, 2.406, 12.134], [5.876, 3.805, 6.415], [10.303, 8.164, 14.024], [8.764, 10.365, 15.685], [6.066, 5.404, 11.04], [2.297, 3.503, 10.696], [10.291, 7.312, 8.137], [7.688, 7.738, 7.612], [4.943, 3.433, 7.726], [4.63, 8.93, 13.344], [8.811, 6.591, 7.945], [9.366, 3.856, 6.672], [3.839, 0.305, 6.37], [3.652, 8.342, 10.998], [5.399, 0.698, 6.767], [3.319, 2.234, 10.974], [1.225, 3.35, 11.894], [4.331, 2.137, 18.378], [8.296, 6.774, 21.947], [6.646, 7.442, 16.136], [0.392, 2.064, 12.47], [5.242, 8.067, 8.825], [7.878, 3.521, 10.28], [9.86, 1.755, 19.691], [3.756, 8.474, 9.396], [8.5, 3.417, 5.282], [6.584, 8.789, 8.202], [5.124, 0.888, 12.422], [10.073, 4.317, 19.996], [1.533, 9.385, 7.222], [3.312, 3.668, 7.515], [7.314, 9.8, 9.251], [7.396, 8.045, 17.504], [0.505, 9.265, 9.614], [5.182, 1.82, 7.957], [7.111, 9.442, 18.24], [0.604, 1.864, 14.032], [4.13, 2.156, 12.418], [1.046, 8.33, 8.4], [2.237, 8.132, 13.296], [8.358, 9.586, 24.218], [4.86, 0.522, 25.745], [9.461, 6.946, 19.773], [1.596, 5.177, 20.191], [3.247, 6.313, 20.224], [3.104, 2.488, 21.685], [1.433, 9.246, 22.134], [5.753, 10.219, 17.78], [8.499, 0.247, 20.426], [10.105, 5.454, 23.936], [1.353, 4.335, 24.222], [3.108, 0.198, 23.933], [3.106, 5.446, 23.927], [8.38, 4.111, 22.029], [10.108, 0.203, 23.925], [1.292, 10.122, 18.23], [2.993, 7.778, 21.631], [6.608, 6.922, 25.318], [1.356, 0.52, 25.746], [5.816, 3.366, 16.539], [2.122, 1.33, 15.213], [1.353, 2.962, 25.696], [1.919, 7.559, 15.85], [8.176, 2.956, 17.581], [4.853, 2.964, 25.7], [8.172, 5.405, 20.339], [3.105, 2.92, 23.74], [3.732, 0.192, 16.029], [10.114, 2.846, 21.529], [8.355, 5.774, 25.752], [4.88, 6.774, 22.037], [1.208, 9.964, 15.262], [4.914, 4.05, 22.163], [10.134, 9.526, 20.348], [10.106, 8.177, 23.739], [6.607, 8.175, 23.735], [6.588, 7.906, 21.632], [10.107, 6.924, 25.324], [4.857, 5.772, 25.741], [4.16, 4.903, 18.065], [10.108, 2.927, 23.738], [4.92, 1.558, 21.902], [3.108, 6.919, 25.315], [3.107, 8.172, 23.731], [10.108, 1.67, 25.32], [6.609, 0.203, 23.928], [6.608, 1.668, 25.323], [6.658, 2.702, 21.658], [1.245, 1.512, 21.535], [8.358, 0.521, 25.746], [1.357, 9.586, 24.217], [3.107, 1.669, 25.324], [10.006, 7.917, 21.589], [6.565, 4.025, 20.159], [8.356, 8.216, 25.691], [4.936, 5.307, 20.583], [4.856, 8.214, 25.689], [8.359, 2.962, 25.693], [4.856, 4.331, 24.221], [6.608, 5.45, 23.93], [8.357, 4.338, 24.223], [2.534, 8.7, 19.924], [6.769, 9.247, 19.88], [8.238, 9.356, 22.033], [1.359, 8.214, 25.69], [4.858, 9.585, 24.217], [4.827, 9.279, 21.806], [9.78, 6.459, 17.812], [1.359, 5.773, 25.747], [8.492, 1.615, 21.901], [6.602, 2.924, 23.742], [1.4, 4.003, 21.999], [7.222, 4.258, 16.724], [1.631, 3.468, 18.665], [7.748, 7.411, 14.972], [3.364, 3.816, 20.197], [10.196, 10.289, 16.96], [1.456, 10.362, 20.287], [2.842, 3.07, 16.33], [8.461, 10.335, 18.335], [4.82, 3.647, 12.557], [5.056, 0.168, 20.359], [10.318, 4.746, 17.019], [1.951, 8.165, 17.8], [7.042, 10.134, 13.759], [5.5, 8.53, 15.812], [6.238, 5.922, 16.488], [7.992, 4.329, 15.257], [3.853, 8.556, 17.736], [3.218, 0.865, 20.22], [1.24, 6.42, 18.569], [3.34, 3.414, 17.952], [6.686, 1.263, 20.136], [6.478, 6.574, 20.114], [8.588, 9.058, 14.278], [1.146, 6.684, 21.572], [0.425, 1.671, 16.794], [9.041, 9.646, 11.303], [10.163, 3.054, 18.014]]}, "run_times": ["melt and quench of 2 cells with the learned potential PET-MAD, 64 runs (171 atoms): 4,347 to 7,940 s each on 4 vCPUs (AMD EPYC).", "r²SCAN relaxation, 126 runs (171 atoms): 133 to 1,594 s each on 16 vCPUs (AMD EPYC, Intel Xeon).", "HSE06 single point, 4 runs (171 atoms): 742 to 1,314 s each on 16 vCPUs (AMD EPYC)."]}